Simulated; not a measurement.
{"formula": "Cu3Ag", "space_group": "Cmmm", "property": "plasma frequency and Fermi velocity", "method": {"name": "r²SCAN", "program": "The DFT code and BoltzTraP2 26.3.1", "known_error": "In our tests on 28 metals, its plasma frequencies missed the measured ones by 13% in the median and were mostly too high, most of all in the magnets Fe and FeSn, at 1.7 and 2.6 times the measured."}, "notes": ["BoltzTraP2 interpolated the bands from 6251 irreducible k-points. The sums over the Fermi surface are at 300 K, without spin–orbit coupling. The plasma frequency is Drude's, unscreened. All electrons are taken to have one mean free path λ, which isn't calculated. Correlations that make electrons heavier are left out."], "caution": "The crystal's structure or ground state is in some doubt; see the notes after the results.", "values": {"plasma_frequency_eV": 8.56, "rms_fermi_velocity_1e5_m_per_s": 11.4, "resistivity_times_mean_free_path_1e-16_ohm_m2": 7.85, "lowest_plasma_frequency_eV": 8.41, "highest_plasma_frequency_eV": 8.71, "resistivity_times_mean_free_path_along_best_axis_1e-16_ohm_m2": 7.65, "resistivity_times_mean_free_path_along_worst_axis_1e-16_ohm_m2": 8.16}, "structure": {"cell": {"a": 5.303, "b": 10.542, "c": 3.705}, "sites": [["Cu", "4e", 0.25, 0.25, 0], ["Cu", "4g", 0.2336, 0, 0], ["Cu", "4j", 0, 0.1198, 0.5], ["Ag", "4j", 0, 0.3709, 0.5]], "relaxed_in": "r²SCAN", "starting_structure": "a calculated one from the Open Quantum Materials Database"}, "ground_state": {"method": "r²SCAN", "program": "dft", "energy_above_hull_meV_per_atom": 95, "magnetic_order": "none"}, "notes_on_the_results": {"notes": ["The plasma frequency is 8.71 eV along c, 8.55 along b and 8.41 along a, with a root mean square of 8.56. On their own k-mesh, these sums have 0.28 states per eV and atom at the Fermi level.", "The resistivity times λ is 7.65 × 10⁻¹⁶ Ω m² along c, 7.76 along b and 8.16 along a, with a harmonic mean of 7.85.", "The remaining notes are on the crystal's structure and ground state.", "Another structure of this formula, one from OQMD in space group P4/nmm, lies 38 meV per atom below the crystal."]}, "run_times": {"this_property": ["r²SCAN single point with band energies (8 atoms, 432 k-points, bands at 140 k-points): 16 s on 4 vCPUs (AMD EPYC).", "r²SCAN single point with band energies, 16 runs (8 atoms, 432 k-points): from 10 s (bands at 320 k-points) to 35 s (bands at 893 k-points) on 16 vCPUs, summing to 5.0 min.", "BoltzTraP2, band interpolation and Boltzmann transport, 4 runs (8 atoms, 6 bands): from 10 s (323 irreducible k-points) to 29 s (2,207 irreducible k-points) on 4 vCPUs (AMD EPYC), summing to 64 s.", "BoltzTraP2, band interpolation and Boltzmann transport (8 atoms, 6 bands, 6,251 irreducible k-points): 2.7 min on 32 vCPUs (AMD EPYC).", "Together these used 2.8 vCPU-hours."]}}